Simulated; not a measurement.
{"formula": "Gd2GeO4(CO3)", "space_group": "P-1", "property": "band gap", "method": {"name": "HSE06, without phonons or spin–orbit coupling", "program": "dft", "known_error": "In our tests on 19 crystals other than halides to which it gave over 6 eV, HSE06 missed the measured gap, mostly an edge of absorption, by 0.65 eV on average, and was usually too narrow."}, "notes": ["HSE06 with spin–orbit coupling isn't set up here for magnets.", "The remaining notes are on the crystal's structure and ground state.", "r²SCAN can choose the wrong magnetic order, or give one to a crystal that really has none."], "structure": {"cell": {"a": 6.635, "b": 6.755, "c": 6.827, "alpha": 96.85, "beta": 116.13, "gamma": 92.39}, "sites": [["Gd", "2i", 0.2432, 0.3304, 0.3143], ["Gd", "2i", 0.2508, 0.0877, 0.7984], ["Ge", "2i", 0.2388, 0.8398, 0.2576], ["C", "2i", 0.3059, 0.5896, 0.7696], ["O", "2i", 0.0326, 0.2524, 0.9447], ["O", "2i", 0.1612, 0.7142, 0.7551], ["O", "2i", 0.1626, 0.0244, 0.4156], ["O", "2i", 0.2356, 0.4064, 0.6692], ["O", "2i", 0.3783, 0.6613, 0.4144], ["O", "2i", 0.3929, 0.9788, 0.1595], ["O", "2i", 0.4823, 0.3549, 0.1222]], "relaxed_in": "r²SCAN", "starting_structure": "a guess, made by putting other elements into another crystal's structure, and relaxing or resizing it with learned potentials"}, "values": {"band_gap_eV": 6.13, "gap_type": "direct", "valence_top_at": "Γ", "conduction_bottom_at": "Γ", "least_direct_gap_eV": 6.13, "band_gap_with_spin_orbit_eV": null}, "ground_state": {"method": "r²SCAN", "program": "dft", "energy_above_hull_meV_per_atom": 0, "band_gap_eV": 4.37, "magnetic_order": "antiferromagnetic"}, "run_times": {"this_property": ["HSE06 single point with band energies (22 atoms, 3×3×3 k-mesh, bands at 9 k-points, spin-polarised): 3.0 min on 16 vCPUs (Intel Xeon)."]}}